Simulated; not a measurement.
{"formula": "BaTaO2N", "space_group": "P4mm", "property": "relaxed structure and formation energy", "method": {"name": "r²SCAN", "program": "dft", "known_error": "On oxides and halides in our tests, it missed measured formation enthalpies by 0.07 eV per atom and volumes by 1% on average. Its competing phases and elements may have used any of our builds. Put on one zero, their energies agreed within 0.13 meV per atom in nine of ten, but about one magnetic run in fifty ended in another state."}, "notes": ["A learned potential took the relaxation's first steps, and DFT finished it. No distortion of lower symmetry was looked for, except any that an order of spins or orbitals brings, so the crystal may be unstable against one.", "The values with spin–orbit coupling rest on a further run, with no atom moved. All the others leave it out.", "The hull is built from a list of measured and predicted phases of these elements, in the same method. Most of those were relaxed by a learned potential and then loosely by DFT, which in a few left the potential's cell as it was.", "In our tests the cohesive energies of 22 transition metals missed by 0.4 eV per atom on average, and a compound carries its elements' errors in proportion.", "The formation energy is relative to bcc Ba, bcc Ta, O₂ molecules and N₂ molecules.", "The gap in r²SCAN is typically 20 to 30% too narrow, by our tests."], "structure": {"cell": {"a": 4.056, "c": 4.333}, "sites": [["Ba", "1a", 0, 0, 0], ["Ta", "1b", 0.5, 0.5, 0.4823], ["O", "2c", 0.5, 0, 0.5399], ["N", "1b", 0.5, 0.5, 0.057]], "relaxed_in": "r²SCAN", "before_relaxation": {"source": "a calculated one from the Open Quantum Materials Database", "space_group": "P4mm", "cell": {"a": 4.082, "c": 4.227}, "sites": [["Ba", "1a", 0, 0, 0], ["Ta", "1b", 0.5, 0.5, 0.4828], ["O", "2c", 0.5, 0, 0.5292], ["N", "1b", 0.5, 0.5, 0.0367]]}}, "values": {"formation_energy_eV_per_atom": -2.612, "energy_above_hull_meV_per_atom": 48, "cohesive_energy_eV_per_atom": 6.7, "band_gap_eV": 1.78, "gap_is_direct": false, "least_direct_gap_eV": 1.88, "density_g_per_cm3": 8.48, "volume_Å3_per_atom": 14.26, "magnetic_order": "none", "formation_energy_with_spin_orbit_eV_per_atom": -2.608, "band_gap_with_spin_orbit_eV": 1.75, "least_direct_gap_with_spin_orbit_eV": 1.84, "dimensions_of_bonding": 3, "is_polar": true, "nearest_neighbours_Å": {"Ta–N": 1.84, "Ta–O": 2.04, "Ba–O": 2.84}, "neighbours": {"Ba": "8 O (4 at 2.84 and 4 at 3.10 Å) and 4 N at 2.88 Å [BaO₈N₄ cuboctahedron]", "Ta": "2 N at 1.84 and 2.49 Å and 4 O at 2.04 Å [TaN₂O₄ octahedron, uneven bonds, angles 83 to 97°]", "O": "2 Ta at 2.04 Å (166° apart) and 4 Ba (2 at 2.84 and 2 at 3.10 Å)", "N": "2 Ta at 1.84 and 2.49 Å (180° apart) and 4 Ba at 2.88 Å"}, "shortest_distances_of_other_pairs_Å": {"Ba–Ta": 3.55}, "lowest_mixture_of_other_formulas": [{"formula": "Ba2TaO3N", "space_group": "Cmcm", "share_of_atoms": 0.467, "formation_energy_eV_per_atom": -2.75, "structure_is_from": "OQMD"}, {"formula": "Ba5Ta4O15", "space_group": "P-3m1", "share_of_atoms": 0.32, "formation_energy_eV_per_atom": -3.315, "structure_is_from": "the Materials Project"}, {"formula": "Ta3N5", "space_group": "Cmcm", "share_of_atoms": 0.213, "formation_energy_eV_per_atom": -1.274, "structure_is_from": "the Materials Project"}], "energy_above_that_mixture_meV_per_atom": 4}, "measured": ["Measured on BaTaO2N (alloy, Pm-3m): band gap 1.89 eV (diffuse reflectance).", "Measured on BaTaO2N (cubic perovskite, Pm-3m): band gap 1.8 eV (powder, diffuse reflectance)."], "notes_on_the_results": {"notes": ["Through its 8 O and 4 N, Ba shares faces with 6 Ba and 8 Ta, and corners with 12 Ba. Through its 4 O and 2 N, Ta shares faces with 8 Ba, and corners with 6 Ta (Ta–O/N–Ta 166 to 180°).", "The crystal lies 48 meV per atom above another structure of this formula, one from our own calculations in space group P3_121. That structure has a formation energy of −2.660 eV per atom and 13.9 Å³ per atom, and is listed with 15 atoms in its primitive cell. On its own mesh of k-points, that structure's gap is 1.8 eV in r²SCAN.", "No moments survive from a start with parallel spins.", "The band gap is indirect, from A to Γ. The least direct gap lies at Γ."]}, "run_times": {"relaxation_and_ground_state": ["The learned potential PET-MAD, first guess at the structure, which DFT may not use (5 atoms): 10 s on 4 vCPUs (AMD EPYC).", "r²SCAN single point, 3 runs (5 atoms): from 5 s (5×5×5 k-mesh) to 9 s (588 k-points) on 4 vCPUs (AMD EPYC), summing to 21 s.", "r²SCAN relaxation (5 atoms, 128 k-points, 7 steps): 11 s on 4 vCPUs (AMD EPYC).", "r²SCAN single point with band energies, 2 runs (5 atoms, 128 k-points): 5 s (bands at 17 k-points) and 10 s (bands at 99 k-points) on 4 vCPUs (AMD EPYC).", "r²SCAN+SOC single point with band energies (5 atoms, 5×5×5 k-mesh, bands at 12 k-points): 7 s on 4 vCPUs (AMD EPYC).", "Together these used 4.3 vCPU-minutes."]}}